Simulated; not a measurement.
{"formula": "LiNi4Cd", "space_group": "F-43m", "property": "plasma frequency and Fermi velocity", "method": {"name": "r²SCAN", "program": "The DFT code and BoltzTraP2 26.3.1", "known_error": "In our tests on 28 metals, its plasma frequencies missed the measured ones by 13% in the median and were mostly too high, most of all in the magnets Fe and FeSn, at 1.7 and 2.6 times the measured."}, "notes": ["BoltzTraP2 interpolated the bands from 220 irreducible k-points. The sums over the Fermi surface are at 300 K, without spin–orbit coupling. The plasma frequency is Drude's, unscreened. All electrons are taken to have one mean free path λ, which isn't calculated. Correlations that make electrons heavier are left out.", "These are the figures of the magnetic order that is given, and can change much with that order."], "caution": "The crystal's structure or ground state is in some doubt; see the notes after the results.", "structure": {"cell": {"a": 6.716}, "sites": [["Li", "4a", 0, 0, 0], ["Ni", "16e", 0.6253, 0.6253, 0.6253], ["Cd", "4c", 0.25, 0.25, 0.25]], "relaxed_in": "r²SCAN", "starting_structure": "a calculated one from the Alexandria database"}, "values": {"plasma_frequency_eV": 4.29, "rms_fermi_velocity_1e5_m_per_s": 3.98, "resistivity_times_mean_free_path_1e-16_ohm_m2": 11.5, "spin_polarisation_of_current_percent": 6}, "ground_state": {"method": "r²SCAN", "program": "dft", "energy_above_hull_meV_per_atom": 86, "magnetic_order": "ferromagnetic"}, "notes_on_the_results": {"notes": ["The mean plasma frequency is 3.13 eV for the majority spin and 2.93 eV for the minority spin, which add in squares. In these sums the two spins have 0.18 and 0.38 states per eV and atom, with root-mean-square velocities of 5.14 and 3.30 × 10⁵ m/s. With one relaxation time, the current's spin polarisation is 6%, in favour of the majority spin.", "The remaining notes are on the crystal's structure and ground state.", "DFT often gives a metal weak moments that the real one lacks, so this one's may not be real."]}, "run_times": {"this_property": ["r²SCAN single point with band energies, 2 runs (6 atoms, 11×11×11 k-mesh, spin-polarised): 37 s (bands at 45 k-points) and 43 s (bands at 104 k-points) on 4 vCPUs (AMD EPYC).", "r²SCAN single point with band energies, 3 runs (6 atoms, 11×11×11 k-mesh, spin-polarised): from 15 s (bands at 320 k-points) to 27 s (bands at 220 k-points) on 16 vCPUs, summing to 61 s.", "BoltzTraP2, band interpolation and Boltzmann transport, 3 runs (6 atoms): from 12 s (17 bands, 45 irreducible k-points) to 16 s (17 bands, 220 irreducible k-points) on 4 vCPUs (AMD EPYC), summing to 42 s.", "Together these used 24 vCPU-minutes."]}}